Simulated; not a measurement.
{"formula": "YPd2Ge", "space_group": "Pnma", "property": "optical response and colour of a metal", "method": {"name": "r²SCAN", "program": "dft", "known_error": "In our tests on 21 metals, its reflectance near 633 nm missed the measured one by 4 percentage points in the median, but by 19 to 28 in copper, TiN and AuAl₂, and in an earlier test by 38 in VN."}, "notes": ["The spectrum is that of independent particles, without local fields or spin–orbit coupling. The free electrons' damping isn't calculated, but taken as 0.1 eV. The transitions between bands are smeared by 0.1 eV, and their lifetimes, which would smooth peaks and dips, are left out.", "A reflectance is a flat surface's at normal incidence, and the colour is that of its mirror reflection in daylight. They and ε are means over polarisations. The film is free-standing and has that mean ε, and the sunlight is AM1.5G. The sphere is far smaller than the wavelength, and a value for a range is a mean over photon energy.", "The lowest plasmon is taken as the first energy at which ε₁ rises through zero with an ε₂ under 2, or under 5 if that zero is sharp. The strongest peak of energy loss can lie far higher. Over 8 eV ε₁ often grazes zero, so the plasmon can be many eV wide, and another zero could have counted. Its energy hasn't been tested against measurement."], "values": {"unscreened_plasma_energy_of_free_electrons_eV": 2.38, "least_unscreened_plasma_energy_over_polarisations_eV": 1.94, "polarisation_of_plasmon_and_onset": "along b", "lowest_plasmon_eV": 13.24, "interband_onset_eV": null, "reflectance_percent": {"450 nm": 45, "550 nm": 53, "633 nm": 54, "650 nm": 54}, "permittivity_at_633_nm": {"ε1": 1.8, "ε2": 23}, "interband_ε2": {"0.5 eV": 46, "0.75 eV": 35, "1 eV": 27, "1.25 eV": 27, "1.5 eV": 26, "2 eV": 22, "3 eV": 12, "5 eV": 7.2}, "colour_CIELAB": {"L*": 78, "a*": -2, "b*": 7, "C*": 8}, "sunlight_absorbed_by_an_opaque_piece_percent": 46, "daylight_through_a_10_nm_film_percent": 24, "width_of_hyperbolic_range_eV": 0.0, "absorption_of_a_small_sphere_in_water_um2_per_um3": {"400 to 700 nm": 17, "700 to 1350 nm": 4.8}, "mean_interband_ε2_from_800_to_2500_nm": 31}, "structure": {"cell": {"a": 7.395, "b": 7.067, "c": 5.577}, "sites": [["Y", "4c", 0.0295, 0.25, 0.1457], ["Pd", "8d", 0.1808, 0.0519, 0.5881], ["Ge", "4c", 0.3791, 0.25, 0.8551]], "relaxed_in": "r²SCAN", "starting_structure": "a calculated one from the Materials Project"}, "ground_state": {"method": "r²SCAN", "program": "dft", "energy_above_hull_meV_per_atom": 0, "magnetic_order": "none"}, "notes_on_the_results": {"notes": ["The free electrons' plasma energy is 2.38 eV (2.3 along a, 2.9 along b and 1.9 along c). The plasmon is given for light polarised along b, where the crystal conducts best. That polarisation's ε₁ first rises through zero at 0.75 eV, but with an ε₂ of 40 that is too damped to count as a plasmon. The lowest zero that is sharp, or has little loss, is the plasmon at 13.24 eV.", "For light polarised along b, the ε₂ of the transitions between bands is already over 1 at 0.3 eV, the lowest energy that is looked at, so no onset is given. A clear window, in which it stays under 1 just above the plasmon, is looked for only where the plasmon lies under 5 eV.", "At 633 nm, by axis, ε is 3.6 + 32i along a, −0.39 + 17i along b and 2.3 + 21i along c. Depending on the polarisation, it reflects 59% along a, 52% along b and 52% along c, a contrast of 8 points by the unrounded values.", "The absorption of a small sphere of it in water has no strong, clear peak between 0.5 and 5 eV, but rises to 63 μm² per μm³ by 5 eV. The sphere's plasmon needs ε₁ near −3.5 and a small ε₂.", "From 2.74 eV to 7.00 eV, ε₁ is negative for one polarisation and positive for another, and that is the widest of several such stretches. But to count as hyperbolic it has to be larger in size than ε₂ in both, and no such range is 0.05 eV wide. Within that stretch it comes nearest at 3.91 eV, where ε is −0.76 + 9.5i along a, −1.9 + 8.3i along b and 2.2 + 9.6i along c."]}, "run_times": {"this_property": ["r²SCAN single point with independent-particle optics (16 atoms, 210 k-points, 145 empty bands): 69 min on 4 vCPUs (AMD EPYC)."]}}